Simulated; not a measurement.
{"formula": "Cu2CdGeSe4", "space_group": "Pc", "property": "effective masses", "method": {"name": "r²SCAN without spin–orbit coupling or phonons, as the bare bands' conductivity masses, averaged over each edge's carriers at 300 K", "program": "The DFT code and BoltzTraP2 26.3.1"}, "notes": ["A carrier's mass is the harmonic mean over directions.", "The distance to the next band is the least at one k-point, among the states within 0.1 eV of the edge.", "A density-of-states mass gives the effective density of states at 300 K, and can lie under the conductivity mass where a band isn't parabolic.", "The remaining notes are on the crystal's structure and ground state.", "r²SCAN puts Cu's and Ag's filled d levels too high, so such a compound's gap is typically 0.6 to 1.1 eV too narrow, and can close."], "caution": "Some of these results are doubtful; see the notes after them.", "structure": {"cell": {"a": 6.636, "b": 6.988, "c": 10.376, "beta": 129.68}, "sites": [["Cu", "2a", 0, 0.1574, 0], ["Cu", "2a", 0.2585, 0.324, 0.7512], ["Cd", "2a", 0.7529, 0.3286, 0.245], ["Ge", "2a", 0.5, 0.1695, 0.4981], ["Se", "2a", 0.1561, 0.3433, 0.2482], ["Se", "2a", 0.3455, 0.1467, 0.9813], ["Se", "2a", 0.6188, 0.314, 0.7494], ["Se", "2a", 0.8792, 0.1614, 0.5159]], "relaxed_in": "r²SCAN", "starting_structure": "a calculated one from the Materials Project"}, "values": {"electron_mass_mₑ": 0.063, "electron_masses_by_direction_mₑ": {"at 6° from the normal to the ab plane": 0.055, "along b": 0.064, "at 6° from a": 0.071}, "electron_density_of_states_mass_mₑ": 0.053, "effective_density_of_conduction_states_at_300_K_per_cm3": 3e+17, "conduction_bottom_at": "Γ", "distance_to_the_next_conduction_band_eV": 0.62, "hole_mass_mₑ": 0.83, "hole_masses_by_direction_mₑ": {"at 5° from the normal to the ab plane": 0.52, "along b": 1.1, "at 5° from a": 1.4}, "hole_density_of_states_mass_mₑ": 1.0, "effective_density_of_valence_states_at_300_K_per_cm3": 2.6e+19, "valence_top_at": "Γ", "distance_to_the_next_valence_band_eV": 0.0}, "ground_state": {"method": "r²SCAN", "program": "dft", "energy_above_hull_meV_per_atom": 15, "magnetic_order": "none"}, "notes_on_the_results": {"notes": ["The gap of these bands, 0.20 eV, is well under HSE06's with spin–orbit coupling, 0.84, so a light band's mass is probably too light.", "The remaining notes are on the crystal's structure and ground state.", "Another structure of this formula, one from the Materials Project in space group I-42m, lies 12 meV per atom below the crystal."], "on_the_method": {"known_error": "These bands' gap is far from HSE06's, which our tests don't cover, and a light band's mass can then be off by a factor of two or more."}}, "run_times": {"this_property": ["r²SCAN single point with band energies, 6 runs (16 atoms, 72 k-points): from 30 s (bands at 48 k-points) to 78 s (bands at 320 k-points) on 16 vCPUs (AMD EPYC), summing to 5.8 min.", "BoltzTraP2, band interpolation and Boltzmann transport (16 atoms, 5 bands, 562 irreducible k-points): 25 s on 4 vCPUs (AMD EPYC).", "Together these used 95 vCPU-minutes."]}}